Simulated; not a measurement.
{"formula": "Mg2Pd3Sn", "space_group": "R-3m", "property": "electric field gradients and quadrupole couplings", "method": {"name": "r²SCAN", "program": "our DFT code", "known_error": "In our tests on 74 crystals, 83 quadrupole couplings of various elements lay typically 10% from the measured ones, and within 25% four times in five, though small ones can be far off."}, "notes": ["The gradients are for atoms at rest. Vzz is the tensor's principal value of largest size. A coupling is the size of eQVzz/h, for the isotope's tabulated quadrupole moment Q (Stone, IAEA, INDC(NDS)-0833, 2021).", "Spin–orbit coupling is left out, which can move the gradients at and beside Sn. In our tests it moved some heavy elements' by next to nothing, and Bi's in Bi₂Se₃ by over half.", "The gradient at Pd is what is left of large parts that cancel. In our repeats of gradients over 0.3 × 10²¹ V/m² that passed our other checks, our DFT code's and VASP's sizes differed by over a quarter at 3 of 36 sites of Pd and 12 of 55 of Pt."], "caution": "Some of these results are doubtful; see the notes after them.", "structure": {"cell": {"a": 5.518, "c": 12.35}, "sites": [["Mg", "6c", 0, 0, 0.3741], ["Pd", "9d", 0.5, 0, 0.5], ["Sn", "3a", 0, 0, 0]], "relaxed_in": "r²SCAN", "starting_structure": "a guess, made by putting other elements into a known structure and scaling its cell"}, "values": {"sites": {"Mg": {"Vzz_1e21_V_per_m2": -0.4, "asymmetry": 0.0, "Vzz_axis": "along c (towards a neighbouring Mg)", "isotope": "25Mg", "quadrupole_coupling_size_MHz": 1.93, "highest_NQR_line_MHz": 0.579}, "Pd": {"Vzz_1e21_V_per_m2": -9.81, "asymmetry": 0.61, "isotope": "105Pd", "quadrupole_coupling_size_MHz": 157, "highest_NQR_line_MHz": 44.2}, "Sn": {"Vzz_1e21_V_per_m2": -19.1, "asymmetry": 0.0}}}, "ground_state": {"method": "r²SCAN", "program": "our DFT code", "energy_above_hull_meV_per_atom": 150, "magnetic_order": "none"}, "notes_on_the_results": {"notes": ["At Pd and Sn, a coarser mesh of k-points may change the gradient by up to a quarter, or by 0.04 × 10²¹ V/m² where it is small.", "The remaining notes are on the crystal's structure and ground state.", "The crystal lies 150 meV per atom above another structure of this formula, one from Alexandria in space group P-3m1."]}, "run_times": {"this_property": ["Our DFT code, r²SCAN single point with electric field gradients (6 atoms, 16×16×16 k-mesh): 11 s on 16 vCPUs (Intel Xeon).", "Our DFT code, r²SCAN single point with electric field gradients (6 atoms, 12×12×12 k-mesh): 13 s on 4 vCPUs (AMD EPYC).", "Together these used 3.8 vCPU-minutes."]}}